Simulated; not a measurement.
{"material": "YAg on 4H-SiC(000-1)", "family": "contacts to silicon carbide", "design": {"semiconductor": "4H-SiC", "face": "(000-1)", "contact": "YAg"}, "name": "YAg on 4H-SiC(000-1)", "semiconductor": "4H-SiC", "semiconductor_face": "(000-1)", "contact": "YAg", "contact_structure": "relaxed from COD 1509564", "contact_space_group": "Pm-3m", "spin": "none, so any magnetic order is left out", "terminating_element": null, "segregated_element": null, "method": "Periodic cells of alternating semiconductor and contact, each with two interfaces and its own orientation of the contact, which takes the strain. The learned potential PET-MAD chose each cell's endings and arrangement. Our DFT code then relaxed all but the semiconductor's middle in r²SCAN (PAW, 480 eV). A barrier joins r²SCAN's Fermi level to the bulk's HSE06 band edges through the electrostatic potential in that middle, with spin–orbit coupling in the valence edge. It is the named face's, and the interface energy is the mean of that face's and the opposite one's. The interface energy is against the bulk semiconductor and the strained contact, whose strain energy is the learned potential's, at the chemical potentials given, which are in the middle of any range that is left free, and against the pure element for any added atoms. That with no reservoir has each cell at the potentials that favour it least, of those that the two crystals allow. A relaxation has settled once its forces are under 0.12 eV/Å and the next step promises under 0.03 eV, or once they are under 0.35 eV/Å and two steps have gained under 0.03 eV.", "check_against_measurements": {"summary": "This method failed its comparison with measurements on such contacts. Against 8 published barriers of cleanly laid or reacted contacts on bare 6H-SiC, it was 0.39 eV off (root mean square), and 0.18 eV too high on average. Seven more, on oxygen-covered 3C-SiC, were 0.71 eV too low. Over all 15, the difference between two contacts was 0.51 eV off, which is worse than the 0.41 eV of predicting none, and had the right sign in only 12 of 23 pairs that differ by 0.2 eV or more. Most compounds, and interface energies, are unchecked. The calculated gaps are 0.11 to 0.14 eV under the measured ones in Hara's thesis (Kyoto University). So these values are this method's, and aren't known to be a real contact's.", "properties": {}}, "notes": ["with one cell, the barrier is that of the arrangement found, and another search could give a different one", "on this polar face the barrier is rough, as the potential's slope in the semiconductor's middle is followed in a straight line to the face", "every interface is clean and at 0 K; the search lets the outer 3 to 4 Å of each crystal mix, which for a reactive metal can take up most or all of the contact, as that may be only 11 Å thick", "the search is short and can miss the lowest arrangement, and the barriers have no image lowering or band bending", "the k-mesh is shifted to leave out the zone's centre, so states at a band's very edge aren't sampled; a negative barrier means that the Fermi level lies in the band, and its size is rough", "VASP supplied the band edges' small steps from the k-mesh to the true extrema, and the spin–orbit shift", "the search could add or remove outer atoms, so the element that meets the contact needn't be the one that usually ends this face"], "electron_barrier_eV": 1.63, "hole_barrier_eV": 1.51, "hse06_band_gap_eV": 3.14, "interface_energy_J_per_m2": 1.23, "interface_energy_with_no_reservoir_J_per_m2": 1.57, "values_are": "means over the cells", "cells_without_a_result": 0, "barrier_standard_error_eV": 0.27, "barrier_standard_error_is": "from the 0.27 eV by which such a contact's cells usually scatter", "chemical_potentials_against_the_elements_eV": {"Si": -0.36, "C": -0.36, "Y": -0.34, "Ag": -0.34}, "cells": [{"contact_face": "(100)", "contact_strains_percent": [4.0, 0.0], "area_angstrom2": 41.0, "formula": "C42Ag12Si40Y15", "electron_barrier_eV": 1.63, "hole_barrier_eV": 1.51, "interface_energy_J_per_m2": 1.23, "rough_electron_barrier_at_the_opposite_face_eV": 1.44, "k_mesh": [6, 4, 1], "largest_force_eV_per_angstrom": 0.079, "relaxation_settled": true, "thickest_mixed_layer_angstrom": 0.0, "contact_atoms": 27, "contact_atoms_over_3.6_angstrom_from_the_semiconductors": 19, "structure_from_the_learned_potential": {"lattice_angstrom": [[4.614, 2.664, 0.0], [-6.152, 5.327, 0.0], [-0.364, -0.608, 37.242]], "species": ["Ag", "Ag", "Ag", "Y", "Y", "Y", "C", "C", "Si", "Si", "Si", "C", "C", "C", "C", "C", "Si", "Si", "Si", "Si", "Si", "Si", "Si", "C", "C", "C", "C", "C", "Si", "Si", "Si", "Si", "Si", "C", "C", "C", "C", "C", "Si", "Si", "Si", "Si", "Si", "C", "C", "C", "C", "C", "Si", "Si", "Si", "Si", "Si", "C", "C", "C", "C", "C", "Si", "Si", "Si", "Si", "Si", "C", "C", "C", "C", "C", "Si", "Si", "Si", "Si", "Si", "C", "C", "C", "C", "C", "Si", "Si", "Si", "Si", "Si", "C", "C", "C", "C", "C", "Y", "Y", "Y", "Ag", "Ag", "Ag", "Y", "Y", "Y", "Ag", "Ag", "Ag", "Y", "Y", "Y", "Ag", "Ag", "Ag", "Y", "Y", "Y"], "cartesian_positions_angstrom": [[-3.882, 4.043, -12.409], [-0.41, 3.18, -12.414], [-2.903, 7.614, -12.374], [-1.64, 5.26, -10.428], [-5.291, 6.407, -10.482], [1.907, 4.479, -10.369], [-2.224, 7.486, -9.446], [-0.154, 3.295, -9.964], [-1.634, 6.427, -7.811], [-0.052, 3.484, -8.102], [-3.132, 3.602, -8.03], [-1.552, 4.523, -7.448], [-4.618, 4.43, -7.191], [1.578, 4.382, -7.515], [-3.132, 7.095, -7.002], [-0.016, 1.768, -7.25], [-4.577, 6.216, -7.738], [3.225, 3.34, -7.908], [-0.007, 1.78, -5.355], [-4.607, 4.427, -5.317], [-3.094, 7.108, -5.211], [1.559, 4.43, -5.458], [-1.533, 4.459, -5.439], [1.51, 0.878, -4.684], [-3.046, 3.535, -4.777], [-1.532, 6.201, -4.701], [3.067, 3.579, -4.707], [0.007, 3.573, -4.789], [1.538, 0.888, -2.832], [-3.076, 3.552, -2.832], [-1.538, 6.215, -2.832], [3.076, 3.552, -2.832], [0.0, 3.552, -2.832], [-3.076, 5.327, -2.209], [-1.538, 2.664, -2.209], [0.0, 5.327, -2.209], [0.0, 0.0, -2.209], [1.538, 2.664, -2.209], [-3.076, 5.327, -0.315], [-1.538, 2.664, -0.315], [0.0, 5.327, -0.315], [0.0, 0.0, -0.315], [1.538, 2.664, -0.315], [1.538, 0.888, 0.315], [-3.076, 3.552, 0.315], [-1.538, 6.215, 0.315], [3.076, 3.552, 0.315], [0.0, 3.552, 0.315], [1.538, 0.888, 2.203], [-3.076, 3.552, 2.203], [-1.538, 6.215, 2.203], [3.076, 3.552, 2.203], [0.0, 3.552, 2.203], [0.0, 1.776, 2.826], [-4.614, 4.44, 2.826], [-3.076, 7.103, 2.826], [1.538, 4.44, 2.826], [-1.538, 4.44, 2.826], [0.0, 1.782, 4.723], [-4.614, 4.435, 4.722], [-3.075, 7.103, 4.719], [1.537, 4.442, 4.721], [-1.54, 4.432, 4.721], [1.539, 0.887, 5.345], [-3.078, 3.549, 5.363], [-1.539, 6.206, 5.346], [3.074, 3.555, 5.344], [-0.0, 3.557, 5.361], [-1.536, 6.198, 7.23], [3.066, 3.56, 7.228], [1.536, 0.888, 7.228], [-3.07, 3.544, 7.256], [-0.001, 3.555, 7.255], [4.601, 2.653, 7.803], [-3.077, 5.321, 7.861], [1.537, 2.666, 7.864], [-1.53, 2.66, 7.885], [0.003, 5.331, 7.883], [4.565, 2.633, 9.666], [-3.116, 5.337, 9.76], [1.529, 2.62, 9.763], [-1.487, 2.654, 9.808], [0.018, 5.374, 9.807], [-4.666, 6.181, 10.34], [-1.558, 6.244, 10.422], [3.094, 3.518, 10.425], [0.013, 3.59, 10.47], [-3.035, 3.54, 10.47], [1.614, 4.077, 12.229], [-1.82, 4.692, 12.231], [0.426, 0.255, 12.37], [2.754, 1.6, 14.216], [0.355, 6.185, 14.242], [-0.629, 2.553, 14.249], [1.632, 3.902, 15.923], [0.563, 0.329, 15.99], [-1.962, 4.803, 15.919], [-0.688, 2.584, 17.669], [2.87, 1.667, 17.719], [0.352, 6.113, 17.68], [1.609, 3.906, 19.517], [0.584, 0.338, 19.532], [-1.971, 4.78, 19.501], [-0.692, 2.571, 21.297], [2.891, 1.675, 21.24], [0.325, 6.112, 21.348], [1.616, 3.88, 23.098], [0.587, 0.35, 23.087], [-1.985, 4.792, 23.071]]}, "structure_relaxed_in_r2scan": {"lattice_angstrom": [[4.614, 2.664, 0.0], [-6.152, 5.327, 0.0], [-0.363, -0.598, 37.147]], "species": ["Ag", "Ag", "Ag", "Y", "Y", "Y", "C", "C", "Si", "Si", "Si", "C", "C", "C", "C", "C", "Si", "Si", "Si", "Si", "Si", "Si", "Si", "C", "C", "C", "C", "C", "Si", "Si", "Si", "Si", "Si", "C", "C", "C", "C", "C", "Si", "Si", "Si", "Si", "Si", "C", "C", "C", "C", "C", "Si", "Si", "Si", "Si", "Si", "C", "C", "C", "C", "C", "Si", "Si", "Si", "Si", "Si", "C", "C", "C", "C", "C", "Si", "Si", "Si", "Si", "Si", "C", "C", "C", "C", "C", "Si", "Si", "Si", "Si", "Si", "C", "C", "C", "C", "C", "Y", "Y", "Y", "Ag", "Ag", "Ag", "Y", "Y", "Y", "Ag", "Ag", "Ag", "Y", "Y", "Y", "Ag", "Ag", "Ag", "Y", "Y", "Y"], "cartesian_positions_angstrom": [[-3.9, 4.048, -12.41], [-0.411, 3.186, -12.331], [-2.893, 7.564, -12.361], [-1.685, 5.224, -10.395], [-5.262, 6.381, -10.504], [1.91, 4.454, -10.33], [-2.17, 7.523, -9.453], [-0.134, 3.304, -9.947], [-1.625, 6.425, -7.81], [-0.048, 3.475, -8.091], [-3.13, 3.602, -8.031], [-1.546, 4.509, -7.432], [-4.619, 4.432, -7.202], [1.581, 4.389, -7.502], [-3.13, 7.08, -7.013], [-0.009, 1.767, -7.234], [-4.574, 6.215, -7.804], [3.224, 3.349, -7.884], [-0.007, 1.781, -5.356], [-4.609, 4.434, -5.332], [-3.092, 7.102, -5.223], [1.558, 4.431, -5.454], [-1.538, 4.465, -5.433], [1.514, 0.878, -4.678], [-3.055, 3.544, -4.773], [-1.531, 6.205, -4.699], [3.067, 3.571, -4.707], [0.007, 3.573, -4.782], [1.538, 0.888, -2.832], [-3.076, 3.552, -2.832], [-1.538, 6.215, -2.832], [3.076, 3.552, -2.832], [0.0, 3.552, -2.832], [-3.076, 5.327, -2.209], [-1.538, 2.664, -2.209], [0.0, 5.327, -2.209], [0.0, 0.0, -2.209], [1.538, 2.664, -2.209], [-3.076, 5.327, -0.315], [-1.538, 2.664, -0.315], [0.0, 5.327, -0.315], [0.0, 0.0, -0.315], [1.538, 2.664, -0.315], [1.538, 0.888, 0.315], [-3.076, 3.552, 0.315], [-1.538, 6.215, 0.315], [3.076, 3.552, 0.315], [0.0, 3.552, 0.315], [1.538, 0.888, 2.203], [-3.076, 3.552, 2.203], [-1.538, 6.215, 2.203], [3.076, 3.552, 2.203], [0.0, 3.552, 2.203], [0.0, 1.776, 2.826], [-4.614, 4.44, 2.826], [-3.076, 7.103, 2.826], [1.538, 4.44, 2.826], [-1.538, 4.44, 2.826], [0.0, 1.778, 4.725], [-4.612, 4.438, 4.725], [-3.074, 7.104, 4.722], [1.537, 4.44, 4.722], [-1.538, 4.437, 4.722], [1.542, 0.889, 5.353], [-3.075, 3.549, 5.358], [-1.537, 6.21, 5.349], [3.074, 3.554, 5.349], [-0.0, 3.554, 5.358], [-1.534, 6.203, 7.236], [3.069, 3.56, 7.235], [1.545, 0.891, 7.242], [-3.068, 3.548, 7.257], [0.002, 3.558, 7.256], [4.607, 2.658, 7.811], [-3.068, 5.321, 7.871], [1.538, 2.673, 7.87], [-1.528, 2.663, 7.883], [0.005, 5.335, 7.883], [4.58, 2.643, 9.67], [-3.114, 5.346, 9.776], [1.537, 2.619, 9.775], [-1.493, 2.653, 9.8], [0.013, 5.37, 9.8], [-4.658, 6.188, 10.347], [-1.548, 6.252, 10.432], [3.104, 3.522, 10.432], [0.003, 3.589, 10.466], [-3.041, 3.533, 10.469], [1.6, 4.094, 12.207], [-1.812, 4.674, 12.218], [0.4, 0.235, 12.358], [2.745, 1.597, 14.212], [0.338, 6.175, 14.28], [-0.636, 2.549, 14.289], [1.621, 3.9, 15.899], [0.545, 0.324, 15.968], [-1.971, 4.802, 15.886], [-0.685, 2.581, 17.665], [2.853, 1.662, 17.709], [0.351, 6.115, 17.662], [1.61, 3.905, 19.49], [0.582, 0.331, 19.501], [-1.977, 4.781, 19.472], [-0.699, 2.565, 21.245], [2.886, 1.672, 21.222], [0.341, 6.112, 21.323], [1.613, 3.887, 23.073], [0.585, 0.346, 23.063], [-1.99, 4.777, 23.048]]}}], "notes_on_the_results": {"notes": ["the search could add or remove atoms at the chemical potentials given, as if from a reservoir, and the interface energy includes what that gained; had the two crystals been their only source, with pure elements left over, the same cells would give 1.57 J/m², or less if those elements reacted in turn"]}, "run_times": ["structure search with the learned potential PET-MAD, 2 runs (60 to 109 atoms): 277 to 421 s each on 16 vCPUs (Intel Xeon).", "r²SCAN relaxation in our DFT code (109 atoms): 120 s on 16 vCPUs (Intel Xeon).", "r²SCAN single point in our DFT code (109 atoms): 276 s on 16 vCPUs (Intel Xeon)."]}